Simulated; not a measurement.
{"formula": "ZnGeP2", "space_group": "P-4m2", "property": "quasiparticle band gap", "method": {"name": "G₀W₀ from r²SCAN, without phonons or spin–orbit coupling, but for the values that name the coupling", "program": "dft", "known_error": "In our tests on 44 semiconductors without heavy atoms, none an oxide, G₀W₀ from r²SCAN missed the measured band gap by 0.15 eV on average, and was more often too wide."}, "notes": ["For the gap with spin–orbit coupling, each band edge is moved as the coupling moves it in r²SCAN.", "The DFT code gives the quasiparticle levels, and our own scripts extrapolate them in plane waves and k-points and interpolate them onto a denser mesh of k-points."], "structure": {"cell": {"a": 3.806, "c": 5.483}, "sites": [["Zn", "1a", 0, 0, 0], ["Ge", "1c", 0.5, 0.5, 0.5], ["P", "2g", 0, 0.5, 0.247]], "relaxed_in": "r²SCAN", "starting_structure": "a calculated one from the Materials Project"}, "values": {"band_gap_eV": 1.01, "gap_type": "indirect", "valence_top_at": "Γ", "conduction_bottom_at": "R", "least_direct_gap_eV": 1.19, "least_direct_gap_at": "Γ", "numerical_error_eV": 0.06, "quasiparticle_weight_at_valence_top": 0.76, "quasiparticle_weight_at_conduction_bottom": 0.78, "gap_between_the_same_states_in_r²SCAN_eV": 0.45, "gap_between_the_same_states_with_bare_exchange_eV": 5.9, "band_gap_with_spin_orbit_eV": 0.99, "least_direct_gap_with_spin_orbit_eV": 1.17}, "measured": ["Measured on ZnGeP2 (I-42d): band gap 2.2 eV.", "Measured on ZnGeP2 (I-42d): band gap 2.05 eV (experimental pseudodirect gap quoted from Landolt-Börnstein).", "Measured on ZnGeP2 (chalcopyrite, I-42d): band gap 2.2 eV (298 K).", "Measured on ZnGeP2 (chalcopyrite, I-42d): smallest direct gap 2.37 eV (298 K).", "Measured on ZnGeP2 (phase not stated): smallest direct gap 2.46 eV (120 K, thermoreflectance)."], "ground_state": {"method": "r²SCAN", "program": "dft", "energy_above_hull_meV_per_atom": 28, "band_gap_eV": 0.45, "magnetic_order": "none"}, "notes_on_the_results": {"notes": ["On 256 k-points, with the screening and the empty bands cut off at 100 eV, G₀W₀'s gap is an unconverged 1.00 eV. Extrapolating the mesh, from 108 and 256 points, changes that by +0.03 eV. Extrapolating the basis, by runs with harder PAW files and cutoffs of up to 400 eV on a coarser mesh, and by a remainder that is fitted to higher cutoffs in small cells, changes it by −0.03 eV. The numerical error is about ±0.06 eV, mostly from the basis.", "Spin–orbit coupling changes r²SCAN's gap by under 0.02 eV.", "The remaining notes are on the crystal's structure and ground state.", "The crystal lies 28 meV per atom above another structure of this formula, a measured one (COD 2310649) in space group I-42d."]}, "run_times": {"this_property": ["G₀W₀@r²SCAN quasiparticle energies with their ground state, 7 runs (4 atoms): from 7 s (4 k-points, 198 bands, 100 eV screening cutoff) to 76 s (256 k-points, 198 bands, 100 eV screening cutoff) on 4 vCPUs (Intel Xeon), summing to 4.2 min.", "r²SCAN single point with band energies, 2 runs (4 atoms, 256 k-points): 9 s (bands at 24 k-points) and 10 s (bands at 26 k-points) on 4 vCPUs (Intel Xeon).", "r²SCAN+SOC single point with band energies (4 atoms, 245 k-points, with a search for the band edges over many further k-points): 6 s on 16 vCPUs (Intel Xeon).", "Together these used 20 vCPU-minutes."]}}